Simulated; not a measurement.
{"formula": "HoCoO3", "space_group": "Pnma", "property": "an insulator's quasiparticle gap, as photoemission measures it", "method": {"name": "G₀W₀, starting from the crystal as relaxed in r²SCAN+U (U = 2.3 eV on Co)", "program": "dft", "settings": {"start": "PBE"}, "as_run": ["G₀W₀ from PBE, by the DFT code, on the structure that r²SCAN+U relaxed in the DFT code, with the screening's full dependence on frequency and without spin–orbit coupling or phonons."], "by_quantity": ["band gap, least direct gap: G₀W₀ from PBE"], "in_general": "One step of many-body perturbation theory corrects a starting functional's band edges for screened exchange and correlation. Excitons, phonons and spin–orbit coupling, which usually lower absorption edges, are left out. Started from r²SCAN it averaged 0.1 eV above 24 simple solids' measured gaps, and started from HSE06 0.3, scattering by 0.2. Those tests extrapolated the basis, where this calculation takes the DFT code's correction for it, and their errors needn't hold where compact d or f levels form a band edge. The DFT code calculates the quasiparticle levels. Our own scripts extrapolate them in k-points, apply the DFT code's correction for the incomplete basis, interpolate the corrections onto the crystal's denser bands, and for heavy atoms may estimate spin–orbit coupling from its effect in r²SCAN.", "caveats": ["One step of GW depends on its start. From PBE it usually leaves gaps too narrow, most with shallow filled d levels, or where it more than doubles PBE's gap.", "Our PAW files hold the 4f electrons of Ho in the core, as those of a trivalent ion, so its 4f moments and levels are left out unless a method treats that shell by name."]}, "caution": "Some of these results are doubtful; see the notes after them.", "values": {"band_gap_by_G₀W₀_from_PBE_in_eV": 0.87, "least_direct_gap_by_G₀W₀_from_PBE_in_eV": 0.87, "excess_of_the_least_direct_gap_over_the_band_gap_by_G₀W₀_from_PBE_in_eV": 0}, "structure": {"cell": {"a": 5.403, "b": 7.334, "c": 5.105}, "sites": [["Ho", "4c", 0.0714, 0.25, 0.4805], ["Co", "4a", 0, 0, 0], ["O", "4c", 0.4725, 0.25, 0.6], ["O", "8d", 0.1991, 0.5503, 0.6935]], "relaxed_in": "r²SCAN+U (U = 2.3 eV on Co)", "starting_structure": "a measured one from the Crystallography Open Database"}, "notes_on_the_results": {"notes": ["G₀W₀ from PBE, by the DFT code, on the structure that r²SCAN+U relaxed in the DFT code, with the screening's full dependence on frequency and without spin–orbit coupling or phonons.", "Band gap by G₀W₀: 0.87 eV, direct, at Γ. Other k-points, in another valley or along a flat band, lie so near an edge in energy that whether the gap is direct is too close to tell. Taken at face value, the valence band is 0.03 eV lower at the zone-boundary point k = (0, 0, 0.5) than at Γ, and the conduction band is about as high at a point near k = (0, 0.33, 0) as at Γ. In r²SCAN+U the valence-band top is at the zone-boundary point k = (0.5, 0, 0.5), where G₀W₀'s band is too near its own top to tell which is higher. Here k is in the reciprocal axes of the conventional cell.", "In PBE, G₀W₀'s two edge states lie 0.40 eV apart. With bare exact exchange in place of PBE's exchange and correlation they would lie 11.9 eV apart, so screening takes back 11.0 eV. The quasiparticles' weights Z are 0.58 at the top and 0.60 at the bottom.", "Convergence: 32 k-points, with the screening and the empty bands cut off at 100 eV, give an unconverged 0.98 eV between the final edge states. Extrapolating the mesh, from 16 and 32 points, changes that by −0.06 eV. The DFT code's own correction for the incomplete basis, taken from two further runs on that finer mesh, one without it and one with it and with the program's own choice of bands and screening cutoff, changes those states' separation by −0.05 eV. The numerical error is about ±0.26 eV, mostly from the basis. That error's share from the basis isn't measured for this crystal, but is taken as 40% of the correction, and at least 0.25 eV.", "A quasiparticle's weight is so low that the one-step correction is unreliable. The compact d levels of Co converge very slowly with the basis in GW, so where they form a band edge, the gap rests on the DFT code's correction for that basis, and may be off by a few tenths of an eV. But its accuracy isn't established for Co, where the error may be larger. If the gap lies between d levels of Co, it is among the least sure in GW, and two starts can differ by over 0.5 eV. The 4f electrons of Ho are held in the core, so this is the gap between the other bands, and any 4f level inside it is missed."], "on_the_method": {"caveats": ["A quasiparticle's weight is so low that the one-step correction is unreliable. The compact d levels of Co converge very slowly with the basis in GW, so where they form a band edge, the gap rests on the DFT code's correction for that basis, and may be off by a few tenths of an eV. But its accuracy isn't established for Co, where the error may be larger.", "The numerical error is about ±0.26 eV, mostly from the basis. That error's share from the basis isn't measured for this crystal, but is taken as 40% of the correction, and at least 0.25 eV."], "uncertainty_of_the_calculation": {"band gap": "0.26 eV"}}}, "run_times": {"this_calculation": ["G₀W₀@PBE quasiparticle energies with their ground state (20 atoms, 16 k-points, 551 bands, 100 eV screening cutoff): 5.7 min on 4 vCPUs (AMD EPYC).", "G₀W₀@PBE quasiparticle energies with their ground state (20 atoms, 32 k-points, 551 bands, 100 eV screening cutoff): 5.7 min on 16 vCPUs (AMD EPYC).", "G₀W₀@PBE quasiparticle energies without the basis correction, with their ground state (20 atoms, 32 k-points, 551 bands, 100 eV screening cutoff): 6.0 min on 4 vCPUs (Intel Xeon).", "G₀W₀@PBE quasiparticle energies with the basis correction, with their ground state (20 atoms, 32 k-points, 388 bands, 100 eV screening cutoff): 4.3 min on 4 vCPUs (Intel Xeon).", "r²SCAN+U single point with band energies (20 atoms, 200 k-points, bands at 7 k-points): 17 s on 4 vCPUs (AMD EPYC).", "Together these used 2.6 vCPU-hours."]}}